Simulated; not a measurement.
{"formula": "Ti5TaRh6", "space_group": "Immm", "property": "relaxed structure and formation energy", "method": {"name": "r²SCAN", "program": "dft", "known_error": "On alloys and other crystals with few anions or none in our tests, it missed measured formation enthalpies by 0.05 eV per atom and volumes by 1.5% on average. Its competing phases and elements may have used any of our builds. Put on one zero, their energies agreed within 0.13 meV per atom in nine of ten, but about one magnetic run in fifty ended in another state."}, "notes": ["A learned potential took the relaxation's first steps, and DFT finished it. No distortion of lower symmetry was looked for, except any that an order of spins or orbitals brings, so the crystal may be unstable against one.", "The values with spin–orbit coupling rest on a further run, with no atom moved and the spins started along c. All the others leave it out.", "The hull is built from a list of measured and predicted phases of these elements, in the same method. Most of those were relaxed by a learned potential and then loosely by DFT, which in a few left the potential's cell as it was.", "In our tests the cohesive energies of 22 transition metals missed by 0.4 eV per atom on average, and a compound carries its elements' errors in proportion.", "The states at the Fermi level are averaged over about 0.1 eV.", "A label such as Ti1 counts that element's sites, in the structure's order.", "The formation energy is relative to ω-Ti (lower in r²SCAN than its usual form), bcc Ta and fcc Rh.", "Our list of phases has no other structure of this formula, so none was compared."], "caution": "Some of these results are doubtful; see the notes after them.", "values": {"formation_energy_eV_per_atom": -0.784, "energy_above_hull_meV_per_atom": 0, "cohesive_energy_eV_per_atom": 6.12, "band_gap_eV": 0.0, "states_at_fermi_level_per_eV_per_atom": 0.54, "unenhanced_sommerfeld_coefficient_mJ_per_K2_per_mol_of_atoms": 1.27, "density_g_per_cm3": 9.69, "volume_Å3_per_atom": 14.82, "magnetic_order": "antiferromagnetic", "kind_of_order_is_decided_in_this_method": true, "net_moment_μB_per_formula_unit": 0.0, "formation_energy_with_spin_orbit_eV_per_atom": -0.783, "band_gap_with_spin_orbit_eV": 0.0, "states_at_fermi_level_with_spin_orbit_per_eV_per_atom": 0.55, "dimensions_of_bonding": 3, "is_polar": false, "nearest_neighbours_Å": {"Ti–Rh": 2.57, "Ti–Ta": 2.74}, "neighbours": {"Ti1": "8 Rh (4 at 2.57 and 4 at 2.58 Å), 4 Ti at 3.09 Å and 2 Ta at 3.47 Å", "Ti2": "8 Rh (2 at 2.66, 2 at 2.78 and 4 at 2.85 Å), 2 Ta at 2.74 Å and 2 Ti at 2.95 Å [cuboctahedron]", "Ti3": "8 Rh (2 at 2.61, 4 at 2.63 and 2 at 2.70 Å) and 4 Ti (2 at 2.95 and 2 at 3.09 Å)", "Ta": "6 Ti (4 at 2.74 and 2 at 3.47 Å) and 8 Rh (4 at 2.79 and 4 at 2.90 Å)", "Rh1": "6 Ti (2 at 2.57, 2 at 2.66 and 2 at 2.70 Å), 2 Ta at 2.90 Å and 5 Rh (4 at 2.93 and 1 at 2.96 Å)", "Rh2": "7 Ti at 2.58 to 2.85 Å, 1 Ta at 2.79 Å and 4 Rh at 2.93 Å"}, "lowest_mixture_of_other_formulas": [{"formula": "Ti9Rh11", "space_group": "I4/m", "share_of_atoms": 0.556, "formation_energy_eV_per_atom": -0.842, "structure_is_from": "our own calculations"}, {"formula": "TiRh", "space_group": "Cmcm", "share_of_atoms": 0.333, "formation_energy_eV_per_atom": -0.814, "structure_is_by_analogy": true}, {"formula": "Ta3Rh", "space_group": "Pm-3n", "share_of_atoms": 0.111, "formation_energy_eV_per_atom": -0.364, "structure_is_by_analogy": true}], "energy_above_that_mixture_meV_per_atom": -4}, "structure": {"cell": {"a": 4.202, "b": 6.944, "c": 12.194}, "sites": [["Ti", "2a", 0, 0, 0], ["Ti", "4i", 0, 0, 0.3552], ["Ti", "4j", 0.5, 0, 0.1857], ["Ta", "2d", 0.5, 0, 0.5], ["Rh", "4h", 0, 0.287, 0.5], ["Rh", "8l", 0, 0.2263, 0.1675]], "relaxed_in": "r²SCAN", "before_relaxation": {"source": "a guess, made by putting other elements into another crystal's structure, and relaxing or resizing it with learned potentials", "space_group": "Immm", "cell": {"a": 4.276, "b": 6.88, "c": 12.164}, "sites": [["Ti", "2a", 0, 0, 0], ["Ti", "4i", 0, 0, 0.3563], ["Ti", "4j", 0.5, 0, 0.1865], ["Ta", "2d", 0.5, 0, 0.5], ["Rh", "4h", 0, 0.2871, 0.5], ["Rh", "8l", 0, 0.2234, 0.1681]]}}, "notes_on_the_results": {"notes": ["The relaxed crystal is itself among the listed phases, one built by analogy with a form of TaRh₆Be₅.", "Only some starts reach its moments, and DFT often gives such a metal moments that the real one lacks, so this one's may not be real."]}, "run_times": {"relaxation_and_ground_state": ["The learned potential PET-MAD, first guess at the structure, which DFT may not use (12 atoms): 10 s on 4 vCPUs (Intel Xeon).", "r²SCAN single point, 9 runs (12 atoms): from 13 s (192 k-points, light settings) to 47 s (192 k-points, spin-polarised, light settings) on 4 vCPUs (AMD EPYC), summing to 3.8 min.", "r²SCAN single point, 9 runs (spin-polarised): from 16 s (24 atoms, 96 k-points, light settings) to 53 s (24 atoms, 120 k-points, light settings) on 16 vCPUs, summing to 4.7 min.", "r²SCAN relaxation, 3 runs (12 atoms): from 14 s (243 k-points, 6 steps) to 74 s (480 k-points, spin-polarised, 5 steps) on 16 vCPUs (AMD EPYC), summing to 1.8 min.", "r²SCAN single point with band energies (12 atoms, 480 k-points, bands at 192 k-points, spin-polarised): 59 s on 16 vCPUs (AMD EPYC).", "r²SCAN single point with density of states (12 atoms, 135 k-points, 1,080-point k-mesh for the density of states, spin-polarised): 28 s on 16 vCPUs (AMD EPYC).", "r²SCAN+SOC single point with density of states (12 atoms, 135 k-points, 1,080-point k-mesh for the density of states): 87 s on 16 vCPUs (AMD EPYC).", "Together these used 2.8 vCPU-hours."]}}